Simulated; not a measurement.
{"material": "amorphous Si₆₁Ba₃₉ oxide", "nominal_atomic_percent": {"Ba": 14.94, "O": 61.69, "Si": 23.37}, "how_its_cells_were_made": "The learned potential PET-MAD-S 1.6 cooled 6 melts of about 100 atoms (starting temperature 3900 to 4500 K) at 86 to 98 K/ps, with its pressure corrected to DFT's, to 45% of their starting temperature, and then to 300 K in a few ps. VASP, in r²SCAN+rVV10 without spin, then relaxed each glass's atoms and volume at 0 K. Springs kept the hot anions from pairing. So fast a quench leaves more disorder than a real glass has, and the composition may really crystallise or unmix.", "cell": "Number 3 of 6. One cell's values scatter about the glass's.", "atoms_in_the_cell": {"Ba": 15, "O": 61, "Si": 23}, "structure": {"method": "A learned potential's quench, last relaxed in r²SCAN+rVV10 by our DFT code.", "cubic_cell_side_angstrom": 11.708, "positions_angstrom": {"Ba": [[5.82, 10.85, 6.29], [7.7, 11.28, 9.84], [7.47, 6.61, 8.59], [1.98, 8.59, 0.29], [2.94, 5.84, 9.1], [0.76, 2.49, 10.47], [8.78, 3.73, 11.1], [1.95, 2.11, 6.61], [11.1, 5.5, 2.25], [11.69, 9.77, 3.59], [8.06, 3.17, 4.23], [10.3, 8.87, 9.72], [1.75, 2.07, 2.26], [3.52, 7.76, 4.72], [5.04, 2.35, 9.98]], "O": [[11.16, 0.5, 3.31], [3.66, 6.44, 0.77], [0.58, 5.96, 6.76], [5.79, 6.88, 10.99], [7.29, 11.09, 1.41], [10.8, 3.0, 2.52], [6.17, 1.64, 2.09], [11.04, 3.6, 6.71], [1.38, 9.81, 8.56], [6.23, 1.09, 4.68], [10.62, 1.11, 6.46], [2.0, 0.76, 8.74], [1.85, 4.48, 1.44], [10.69, 5.33, 8.73], [7.58, 8.67, 10.43], [8.07, 9.08, 7.49], [10.26, 10.89, 8.23], [9.84, 10.24, 5.73], [7.56, 9.12, 3.12], [0.6, 10.9, 6.32], [4.96, 3.18, 3.66], [6.59, 1.38, 7.94], [3.23, 10.12, 6.56], [2.45, 3.34, 4.4], [7.29, 3.76, 8.99], [6.93, 6.58, 3.48], [3.52, 10.81, 1.2], [8.44, 4.82, 2.21], [6.38, 3.79, 6.53], [6.0, 5.24, 1.31], [11.04, 1.04, 0.76], [10.44, 7.94, 6.94], [1.28, 4.04, 8.4], [9.5, 6.48, 10.56], [7.79, 7.1, 0.99], [5.15, 5.94, 7.73], [8.57, 7.92, 5.14], [2.99, 1.33, 11.62], [0.1, 10.11, 1.06], [8.77, 1.37, 2.25], [5.21, 11.65, 10.91], [11.21, 4.61, 11.28], [4.0, 3.53, 7.72], [5.97, 8.9, 0.94], [0.49, 6.95, 10.33], [1.29, 8.37, 6.32], [9.66, 10.77, 11.34], [3.64, 5.45, 3.16], [2.86, 10.59, 10.48], [5.28, 10.29, 3.06], [4.46, 4.63, 10.82], [3.91, 0.73, 3.29], [0.38, 11.37, 10.51], [7.56, 1.56, 11.57], [2.66, 10.01, 3.51], [11.42, 7.21, 4.52], [4.29, 5.0, 5.5], [5.94, 8.43, 5.15], [8.62, 2.71, 6.84], [1.7, 7.03, 2.31], [10.27, 2.3, 8.96]], "Si": [[7.19, 8.0, 4.27], [4.96, 4.55, 6.94], [0.04, 4.73, 7.68], [7.19, 2.84, 7.66], [3.74, 11.62, 11.47], [4.99, 5.71, 0.12], [3.78, 10.85, 2.79], [11.09, 11.2, 0.13], [7.32, 5.92, 2.02], [1.66, 11.13, 9.52], [10.97, 5.87, 10.31], [5.32, 1.6, 3.49], [10.43, 1.46, 2.29], [10.13, 2.38, 7.39], [2.62, 5.78, 1.9], [6.87, 7.96, 11.65], [9.16, 8.85, 6.36], [10.72, 11.22, 6.78], [0.01, 7.33, 6.06], [6.54, 9.87, 2.11], [7.45, 0.99, 1.33], [3.78, 4.19, 4.19], [1.72, 9.85, 6.94]]}}, "density": {"method": "The volume that VASP's r²SCAN+rVV10 gave after the learned potential's quench.", "known_error": "It was 4% from the measured density (root mean square) in 45 oxide glasses and dense films.", "g_per_cm3": 3.81}, "thermal_conductivity": {"method": "Calculated by the harmonic theory of Allen and Feldman, in r²SCAN+rVV10 without spin, by our plane-wave PAW DFT code. That relaxed the cell's atoms again at its volume, to 0.003 eV/Å, and found its force constants by perturbation theory, at 500 eV and Γ. They were interpolated to 4×4×4 wavevectors, with the long-ranged forces of the Born charges. A mode's diffusivity sums its couplings to the others by the heat flux, and we gave that sum's delta function a Gaussian's standard deviation of 1.2 meV, which is four spacings of the lower half of the modes. The modes have Bose–Einstein statistics, and the structure is frozen at every temperature. Anharmonicity, the long free paths of sound waves, any electrons' heat and a film's interfaces are left out.", "known_error": "It usually reads low, and it failed its check on films. For about 55 bulk oxide glasses at room temperature, it gave a median 0.8 of the measured value, and 0.65 to 1.1 for eight in ten. About a quarter of those were measured as diffusivities, which we multiplied by our own heat capacities. For 19 oxide and nitride films the median was 0.8 too, but that range was 0.5 to 1.6, and it predicted the changes between one laboratory's films no better than assuming none. In–Zn and In–Ga–Zn oxides read 0.45 to 0.75, and no oxide of Hf or Zr could be checked. Other temperatures are nearly unchecked, and the cold values can be much lower still, as Si₃N₄'s was at 100 K.", "cautions": ["Some of these results are doubtful; see the notes after them."], "at_300_k_w_per_m_k": 0.508, "along_x_y_and_z_at_300_k_w_per_m_k": [0.497, 0.577, 0.451], "by_temperature_w_per_m_k": {"100 K": 0.311, "150 K": 0.388, "200 K": 0.44, "250 K": 0.479, "300 K": 0.508, "400 K": 0.55, "500 K": 0.577, "600 K": 0.594}, "notes_on_the_results": {"cautions": ["In this cell, some interpolated modes away from Γ are imaginary, and are left out."]}}, "dielectric_response": {"method": "Perturbation theory in r²SCAN+rVV10 by our DFT code, on a shifted 2×2×2 mesh, with the ions' part from the harmonic modes at Γ. One soft mode can dominate that part in a cell.", "known_error": "These weren't themselves checked against measurements. In 356 oxide cells both constants were a median 2% above those of a method in VASP, whose static constant erred by about 25% against measured oxides. That one was 1.6 to 1.8 times too high for five of nine films with much La or Zr, and only 0.4 to 0.6 of the four highest measured constants, those of Nb₂O₅, SrTa₂O₆, LaLuO₃ and a bismuth borate.", "electronic_dielectric_constant": 2.66, "static_dielectric_constant": 10.3, "mean_born_charges_e": {"Ba": 2.62, "O": -1.8, "Si": 3.07}}, "run_times": ["r²SCAN+rVV10 relaxation, perturbation theory with a field and Allen–Feldman sums in our DFT code (99 atoms): 492 s on 16 vCPUs (AMD EPYC)."]}